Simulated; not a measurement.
{"formula": "Ag2HgGeSe3S", "space_group": "Cm", "property": "surface energy and band edges", "of": {"face": "(0 0 1)", "terminations": ["half a plane of Ag, with 2 Se at 1.62 Å beneath it as cut", "half a plane of Ag, with Se at 1.29 Å beneath it as cut"]}, "method": {"name": "r²SCAN+rVV10 on a slab", "program": "dft"}, "notes": ["The cut leaves half of one plane on each side, and a face that ends in a whole plane can have very different values.", "The cut breaks 8.9 Ag–Se (2.59 to 2.68 Å) and 3.0 Ag–S (2.47 Å) bonds per nm², for the two new faces together.", "The slab's two sides differ, so its energy and stress are their means, and any pair of numbers is in the order of the terminations.", "The slab is bare and stoichiometric. A learned potential (PET-OMat) chose its cut.", "The values leave out spin–orbit coupling.", "The remaining notes are on the crystal's structure and ground state.", "r²SCAN+rVV10 puts Cu's and Ag's filled d levels too high, so such a compound's gap is typically 0.6 to 1.1 eV too narrow, and can close."], "caution": "Some of these results are doubtful; see the notes after them.", "structure": {"cell": {"a": 8.222, "b": 8.218, "c": 7.162, "beta": 124.41}, "sites": [["Ag", "4b", 0, 0.2248, 0], ["Hg", "2a", 0.5645, 0, 0.491], ["Ge", "2a", 1.0341, 0, 0.4804], ["Se", "2a", 0.6822, 0, 0.2178], ["Se", "4b", 0.1244, 0.2282, 0.7251], ["S", "2a", 0.1595, 0, 0.2761]], "relaxed_in": "r²SCAN+rVV10", "starting_structure": "a calculated one from the Open Quantum Materials Database", "slab": {"atoms": 32, "thickness_A": 23.6, "surface_cell": {"a": 5.81, "b": 5.81, "gamma": 90.0}}}, "values": {"mean_surface_energy_J_per_m2": null, "ionisation_energy_eV": null, "electron_affinity_eV": null}, "ground_state": {"method": "r²SCAN+rVV10", "program": "dft", "energy_above_hull_meV_per_atom": 24, "magnetic_order": "none"}, "notes_on_the_results": {"notes": ["As cut, the slab seems to have an electric field inside, from a polar cut or from charge that passes between its sides, and it wasn't relaxed. Another termination of this face needn't have one. Such a field tilts a slab's levels, and makes its energy depend on its thickness. So its figures are unreliable, and none is given as a value.", "The remaining notes are on the crystal's structure and ground state.", "The crystal's relaxation moved far from the starting structure."], "on_the_method": {"known_error": "None applies, since it gives no value."}}, "run_times": {"this_property": ["The learned potential PET-OMat, first guess at the structure, which DFT may not use (8 atoms): 6 s on 4 vCPUs (AMD EPYC).", "The learned potential PET-OMat, screening and relaxations of candidate slabs, 4 runs (at most 128 atoms): from 42 s (1 face) to 3.2 min (13 faces) on 16 vCPUs, summing to 6.6 min.", "r²SCAN+rVV10 single point, 15 runs: from 27 s (16 atoms, 84 k-points) to 4.5 min (64 atoms, 40 k-points, cell with vacuum) on 16 vCPUs (AMD EPYC), summing to 23 min.", "r²SCAN+rVV10 single point, 2 runs (8 atoms): 24 s (150 k-points) and 38 s (144 k-points) on 4 vCPUs (AMD EPYC).", "r²SCAN+rVV10 relaxation in a fixed cell, 5 runs (cell with vacuum): from 74 s (24 atoms, 16 k-points, 10 steps) to 4.8 min (64 atoms, 12 k-points, 9 steps) on 16 vCPUs (AMD EPYC), summing to 14 min.", "r²SCAN+rVV10 single point with band energies, 2 runs (cell with vacuum): 1.8 min (40 atoms, 16 k-points, bands at 20 k-points) and 3.8 min (64 atoms, 12 k-points, bands at 17 k-points) on 16 vCPUs (AMD EPYC).", "r²SCAN+rVV10 single point with band energies, 2 runs (8 atoms, bands at 1 k-point): 14 s (75 k-points) and 17 s (100 k-points) on 4 vCPUs (AMD EPYC).", "HSE06 single point with band energies, 2 runs (8 atoms, 75 k-points): 32 s (bands at 2 k-points) and 42 s (bands at 5 k-points) on 16 vCPUs (AMD EPYC).", "HSE06 single point (8 atoms, 75 k-points): 76 s on 16 vCPUs (AMD EPYC).", "HSE06 single point (48 atoms, 6 k-points, cell with vacuum): 32 min on 32 vCPUs (AMD EPYC).", "Together these used 31 vCPU-hours.", "These runs were for 4 cuts of its faces together."]}}